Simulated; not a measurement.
{"material": "amorphous Ti₀.₉Si₀.₁O₂ on 4H-SiC", "family": "amorphous insulators on GaN and silicon carbide", "design": {"channel": "4H-SiC", "host": "Ti", "guest": "Si", "share": 0.1, "nitrogen": 0}, "what": "one cell of amorphous Ti₀.₉Si₀.₁O₂", "formula": "Ti32O72Si4", "method": "Quenched from the melt with the learned potential PET-MAD, which also gave the vibrations, and relaxed with its cell in r²SCAN (our DFT code). The gap with vibrations is from one snapshot, so its difference from the gap at rest is noisy. A gap is at Γ. It passes over one filled level for every 20 anions, and up to as many empty ones that are spread over fewer than ten atoms. The number of empty levels that are passed over is 0 in r²SCAN, 0 in HSE06, and in dielectric-dependent PBE0 0 at rest and 2 in the snapshot. So those four gaps may not all end on the same level. With no empty level passed over in each, and the same filled ones, the gaps would be 3.48, 4.66, 5.30 and 4.75 eV. Our DFT code is version 0.2.0, and VASP is version 6.6.1, in our patched build r10. PET-MAD gives forces in two ways, as the gradient of its energy and by a quicker direct prediction, which needn't agree with it. This cell was quenched with the gradient, and the glasses in the method's own check against measurements with the direct forces. The optical permittivity is from r²SCAN in VASP.", "check_against_measurements": {"summary": "Barriers for holes were compared with 18 photoemission values from three groups, mostly of simple oxides on GaN. A change of insulator within one group's values was 0.63 eV off, against 1.03 eV for predicting no change, but among the metal oxides alone it was hardly better than predicting no change. Barriers for electrons failed the same check (1.6 eV off, no better than no change), and oxynitrides, the interface's own dipole and the other properties are unchecked.", "properties": {"barrier for holes": {"bar": "missed, with an error in a change of 0.63 eV, where 0.5 was allowed and predicting no change gives 1.03", "least_change_taken_as_resolved": "0.65 eV"}}, "failed": {"barrier for electrons": "an error in a change of 1.63 eV, against a bar of 0.50 and 1.60 for predicting no change"}}, "known_limit": "Against 12 measured cases on GaN and SiC, ten of this method's conduction edges were within about 0.8 eV, as often high as low. MgO's was about 3 eV too low, and that of an oxide of Al and Ti 1.5 eV too high. So a change in the barrier for electrons between insulators was no better than predicting none.", "caveats": ["By our own rule, a cell is partly crystallised if its cations' strongest Bragg peak is over half a perfect crystal's. Glassy ones have 0.15 to 0.4 of it, and some lie between.", "The hybrid's gaps of these glasses can miss those of real films by about 2 eV either way. Silica's is 9.9 eV against a measured 8.9 (Afanas'ev and Stesmans, 2000), and MgO's barriers on GaN are 2.3 eV for holes and 0.1 for electrons, against a measured 1.2 and 2.8 (Supardan and colleagues, 2019)."], "quench_ps": 13.8, "partly_crystallised": false, "density_g_cm3": 3.074, "optical_permittivity_zz": 4.223, "gap_ev": {"r2scan": 3.483, "hse06": 4.663, "dielectric_dependent_pbe0": 5.302, "dielectric_dependent_pbe0_with_vibrations": 4.926}, "cations": {"Si": {"anions_around": 4.0, "median_bond_angstrom": 1.626}, "Ti": {"anions_around": 5.219, "median_bond_angstrom": 1.903}}, "largest_force_left_ev_angstrom": 0.037, "structure_from_learned_potential": {"lattice_angstrom": [[11.507, 0.0, 0.0], [0.0, 11.507, 0.0], [0.0, 0.0, 11.507]], "sites_fractional": [["O", 0.8793, 0.5726, 0.9926], ["Ti", 0.145, 0.3233, 0.9012], ["O", 0.897, 0.1257, 0.9164], ["O", 0.5876, 0.0712, 0.7436], ["Ti", 0.8179, 0.3536, 0.6447], ["Ti", 0.258, 0.266, 0.1385], ["O", 0.5214, 0.7091, 0.6367], ["O", 0.3495, 0.3892, 0.4349], ["Ti", 0.5971, 0.122, 0.8903], ["O", 0.2836, 0.5777, 0.3449], ["O", 0.7714, 0.4937, 0.3748], ["O", 0.5097, 0.2737, 0.8708], ["Ti", 0.9912, 0.0508, 0.2843], ["O", 0.1098, 0.9816, 0.2132], ["O", 0.852, 0.0187, 0.1778], ["O", 0.9425, 0.4459, 0.2308], ["Ti", 0.8426, 0.9944, 0.0166], ["Ti", 0.4651, 0.0664, 0.6387], ["O", 0.6833, 0.8228, 0.8461], ["O", 0.9735, 0.7442, 0.5503], ["O", 0.4669, 0.452, 0.6459], ["O", 0.9238, 0.2911, 0.4777], ["O", 0.2883, 0.1239, 0.5396], ["O", 0.6472, 0.0826, 0.3073], ["O", 0.4679, 0.0669, 0.9566], ["Ti", 0.5055, 0.1372, 0.2634], ["Ti", 0.0061, 0.59, 0.8948], ["O", 0.5485, 0.4668, 0.4038], ["O", 0.9136, 0.7346, 0.8216], ["O", 0.4274, 0.8351, 0.9487], ["O", 0.0651, 0.1778, 0.6259], ["O", 0.9006, 0.3535, 0.0316], ["O", 0.312, 0.6247, 0.0113], ["Ti", 0.5637, 0.7528, 0.9179], ["Ti", 0.2728, 0.7507, 0.92], ["Ti", 0.6124, 0.8105, 0.5574], ["O", 0.6911, 0.845, 0.2287], ["O", 0.6297, 0.7042, 0.4357], ["O", 0.9517, 0.2011, 0.2343], ["O", 0.156, 0.3125, 0.465], ["Ti", 0.4117, 0.3318, 0.7663], ["O", 0.1097, 0.243, 0.0407], ["Ti", 0.7483, 0.9626, 0.3103], ["O", 0.0302, 0.5678, 0.7402], ["O", 0.1077, 0.47, 0.9397], ["O", 0.4625, 0.2383, 0.6352], ["O", 0.6755, 0.3464, 0.5738], ["O", 0.8323, 0.8286, 0.0467], ["Ti", 0.8337, 0.4997, 0.1222], ["Si", 0.7392, 0.7601, 0.1265], ["O", 0.455, 0.0008, 0.1888], ["Ti", 0.3127, 0.2284, 0.4232], ["Ti", 0.01, 0.3128, 0.1529], ["Ti", 0.0232, 0.5968, 0.5872], ["O", 0.7034, 0.4138, 0.1315], ["O", 0.5322, 0.2374, 0.1459], ["Ti", 0.41, 0.4969, 0.3], ["Ti", 0.389, 0.9734, 0.051], ["O", 0.2546, 0.0794, 0.0658], ["Ti", 0.0376, 0.8484, 0.8767], ["O", 0.5191, 0.4672, 0.0119], ["O", 0.2471, 0.8697, 0.0547], ["Ti", 0.6436, 0.5901, 0.3345], ["Ti", 0.3657, 0.4777, 0.0056], ["O", 0.7281, 0.9046, 0.4616], ["O", 0.6974, 0.0246, 0.9803], ["O", 0.0397, 0.9553, 0.0035], ["Ti", 0.9547, 0.0953, 0.7483], ["Ti", 0.5275, 0.3562, 0.5257], ["O", 0.5481, 0.6175, 0.843], ["O", 0.8412, 0.2051, 0.7065], ["Si", 0.1566, 0.9753, 0.0817], ["O", 0.7683, 0.8153, 0.6485], ["O", 0.9108, 0.9431, 0.3745], ["O", 0.5153, 0.9382, 0.557], ["Ti", 0.4436, 0.6004, 0.7291], ["Ti", 0.8592, 0.2847, 0.8931], ["O", 0.323, 0.1808, 0.27], ["Si", 0.8088, 0.8226, 0.7852], ["Ti", 0.2148, 0.1239, 0.6979], ["Ti", 0.9096, 0.4411, 0.4045], ["O", 0.346, 0.0353, 0.7323], ["O", 0.0943, 0.7104, 0.9532], ["O", 0.7721, 0.6396, 0.1982], ["O", 0.366, 0.4703, 0.835], ["Ti", 0.2003, 0.4837, 0.443], ["O", 0.8854, 0.9389, 0.8258], ["O", 0.2542, 0.2639, 0.7708], ["Ti", 0.8832, 0.8776, 0.5291], ["O", 0.4818, 0.2143, 0.4158], ["O", 0.5153, 0.5996, 0.2411], ["O", 0.7035, 0.25, 0.9478], ["O", 0.2981, 0.3247, 0.9899], ["Si", 0.0488, 0.2234, 0.4942], ["O", 0.8959, 0.4869, 0.5724], ["O", 0.6261, 0.7201, 0.0532], ["O", 0.0159, 0.2824, 0.8257], ["O", 0.1878, 0.5577, 0.5751], ["O", 0.1542, 0.3394, 0.2273], ["O", 0.0422, 0.5311, 0.4191], ["O", 0.1739, 0.8489, 0.8169], ["Ti", 0.6006, 0.3373, 0.0419], ["O", 0.9325, 0.9903, 0.6184], ["O", 0.3586, 0.4128, 0.1724], ["O", 0.8104, 0.4067, 0.7893], ["O", 0.0661, 0.1148, 0.4084], ["O", 0.3264, 0.6901, 0.7847], ["O", 0.1058, 0.0573, 0.7922]]}, "structure_after_r2scan": {"lattice_angstrom": [[11.434, 0.113, -0.127], [0.113, 11.548, 0.145], [-0.127, 0.145, 11.444]], "sites_fractional": [["O", 0.8822, 0.5716, 0.9947], ["Ti", 0.146, 0.3265, 0.8987], ["O", 0.9001, 0.1256, 0.9152], ["O", 0.5832, 0.0797, 0.7416], ["Ti", 0.8137, 0.3541, 0.6477], ["Ti", 0.2592, 0.2603, 0.1349], ["O", 0.5245, 0.7104, 0.6337], ["O", 0.3492, 0.3875, 0.4322], ["Ti", 0.5942, 0.1257, 0.8888], ["O", 0.2787, 0.579, 0.3462], ["O", 0.7681, 0.4949, 0.3752], ["O", 0.5119, 0.2812, 0.8685], ["Ti", 0.9972, 0.0458, 0.2862], ["O", 0.117, 0.9747, 0.2181], ["O", 0.8569, 0.0134, 0.177], ["O", 0.9408, 0.4396, 0.2333], ["Ti", 0.8444, 0.9941, 0.0149], ["Ti", 0.4577, 0.0696, 0.6337], ["O", 0.6776, 0.8249, 0.8447], ["O", 0.9716, 0.7369, 0.5505], ["O", 0.4668, 0.4558, 0.6445], ["O", 0.9249, 0.2865, 0.4649], ["O", 0.2958, 0.1216, 0.5417], ["O", 0.6547, 0.0844, 0.3077], ["O", 0.4628, 0.0748, 0.9543], ["Ti", 0.5087, 0.1368, 0.2647], ["Ti", 0.01, 0.5874, 0.9011], ["O", 0.5437, 0.4703, 0.4007], ["O", 0.9115, 0.7331, 0.8254], ["O", 0.4291, 0.8406, 0.9492], ["O", 0.0636, 0.1745, 0.6246], ["O", 0.8985, 0.3541, 0.0319], ["O", 0.3158, 0.6299, 0.0096], ["Ti", 0.5598, 0.7494, 0.9121], ["Ti", 0.2774, 0.7582, 0.9192], ["Ti", 0.6117, 0.8126, 0.5543], ["O", 0.6924, 0.8474, 0.222], ["O", 0.6243, 0.7067, 0.4312], ["O", 0.9546, 0.1935, 0.2282], ["O", 0.1579, 0.3104, 0.4671], ["Ti", 0.4078, 0.3386, 0.7638], ["O", 0.11, 0.2441, 0.0383], ["Ti", 0.7528, 0.9608, 0.306], ["O", 0.0296, 0.5646, 0.7456], ["O", 0.1211, 0.4725, 0.9493], ["O", 0.4546, 0.245, 0.6337], ["O", 0.6732, 0.3453, 0.5702], ["O", 0.8357, 0.8267, 0.0442], ["Ti", 0.8308, 0.4998, 0.124], ["Si", 0.741, 0.7609, 0.1234], ["O", 0.4627, 0.0021, 0.1878], ["Ti", 0.3149, 0.2269, 0.4217], ["Ti", 0.0113, 0.3103, 0.1532], ["Ti", 0.0242, 0.5896, 0.5902], ["O", 0.6999, 0.4162, 0.1301], ["O", 0.5302, 0.2386, 0.1454], ["Ti", 0.4057, 0.501, 0.2957], ["Ti", 0.3932, 0.9758, 0.0503], ["O", 0.254, 0.0792, 0.069], ["Ti", 0.0321, 0.8411, 0.8887], ["O", 0.5107, 0.4676, 0.0098], ["O", 0.2511, 0.8709, 0.0551], ["Ti", 0.6374, 0.5931, 0.3332], ["Ti", 0.3567, 0.4781, 0.0042], ["O", 0.7308, 0.8987, 0.4579], ["O", 0.6968, 0.0248, 0.9791], ["O", 0.0394, 0.955, 0.0074], ["Ti", 0.9535, 0.0903, 0.7473], ["Ti", 0.5224, 0.3574, 0.5251], ["O", 0.5578, 0.6118, 0.8387], ["O", 0.843, 0.2038, 0.704], ["Si", 0.1588, 0.974, 0.0848], ["O", 0.7672, 0.8164, 0.6502], ["O", 0.9146, 0.9427, 0.379], ["O", 0.5152, 0.9422, 0.5567], ["Ti", 0.4472, 0.6023, 0.728], ["Ti", 0.8574, 0.2843, 0.8954], ["O", 0.3275, 0.1758, 0.2703], ["Si", 0.8052, 0.8232, 0.7886], ["Ti", 0.2143, 0.1255, 0.704], ["Ti", 0.9083, 0.4399, 0.4047], ["O", 0.3467, 0.0337, 0.7359], ["O", 0.0956, 0.7066, 0.9618], ["O", 0.7742, 0.6399, 0.1978], ["O", 0.3587, 0.476, 0.8301], ["Ti", 0.2004, 0.4826, 0.4453], ["O", 0.8811, 0.9379, 0.8312], ["O", 0.2515, 0.2677, 0.7686], ["Ti", 0.8844, 0.8738, 0.5317], ["O", 0.4848, 0.2131, 0.4173], ["O", 0.5086, 0.6038, 0.2348], ["O", 0.7035, 0.2479, 0.953], ["O", 0.3027, 0.319, 0.9881], ["Si", 0.0512, 0.2207, 0.4905], ["O", 0.8998, 0.4781, 0.5753], ["O", 0.628, 0.7199, 0.0484], ["O", 0.0106, 0.3013, 0.826], ["O", 0.1894, 0.5517, 0.58], ["O", 0.1566, 0.3318, 0.2274], ["O", 0.0413, 0.5295, 0.4201], ["O", 0.1638, 0.8493, 0.8191], ["Ti", 0.5981, 0.338, 0.04], ["O", 0.9363, 0.9828, 0.6243], ["O", 0.3525, 0.4158, 0.171], ["O", 0.7945, 0.4035, 0.7902], ["O", 0.0744, 0.1121, 0.4084], ["O", 0.339, 0.7033, 0.7855], ["O", 0.108, 0.068, 0.8028]]}, "run_times": ["r²SCAN and HSE06 on the channel's crystal in our DFT code (8 atoms): 8 s on 16 vCPUs (Intel Xeon).", "melt and quench of the insulator on the channel with PET-MAD, 10 runs (276 atoms): 779 to 1,885 s each on 16 vCPUs (AMD EPYC, Intel Xeon).", "r²SCAN relaxation of the stack in our DFT code, 10 runs (372 atoms): 188 to 739 s each on 16 vCPUs (AMD EPYC, Intel Xeon).", "melt, quench and vibrations of the glass with PET-MAD, on its energy's gradient, 6 runs (108 atoms): 4,303 to 5,772 s each on 4 vCPUs (AMD EPYC).", "r²SCAN relaxation of the glass in our DFT code, 6 runs (108 atoms): 199 to 371 s each on 16 vCPUs (AMD EPYC, Intel Xeon).", "levels of the glass in our DFT code, once with HSE06 and twice with dielectric-dependent PBE0, 6 runs (108 atoms): 349 to 1,099 s each on 16 vCPUs (AMD EPYC, Intel Xeon)."]}